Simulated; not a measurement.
{"formula": "Ca2PtGe3", "space_group": "Cm", "property": "optical response and colour of a metal", "method": {"name": "r²SCAN", "program": "dft", "known_error": "In our tests on 21 metals, its reflectance near 633 nm missed the measured one by 4 percentage points in the median, but by 19 to 28 in copper, TiN and AuAl₂, and in an earlier test by 38 in VN."}, "notes": ["The spectrum is that of independent particles, without local fields or spin–orbit coupling. The free electrons' damping isn't calculated, but taken as 0.1 eV. The transitions between bands are smeared by 0.1 eV, and their lifetimes, which would smooth peaks and dips, are left out.", "A reflectance is a flat surface's at normal incidence, and the colour is that of its mirror reflection in daylight. They and ε are means over polarisations. The film is free-standing and has that mean ε, and the sunlight is AM1.5G. The sphere is far smaller than the wavelength, and a value for a range is a mean over photon energy. The dip is the lowest clear local minimum from 390 to 750 nm, and its place is only rough.", "The lowest plasmon is taken as the first energy at which ε₁ rises through zero with an ε₂ under 2, or under 5 if that zero is sharp. The strongest peak of energy loss can lie far higher. Over 8 eV ε₁ often grazes zero, so the plasmon can be many eV wide, and another zero could have counted. Its energy hasn't been tested against measurement."], "values": {"unscreened_plasma_energy_of_free_electrons_eV": 2.97, "least_unscreened_plasma_energy_over_polarisations_eV": 2.07, "polarisation_of_plasmon_and_onset": "in the direction in which the crystal conducts best", "lowest_plasmon_eV": 14.71, "interband_onset_eV": null, "reflectance_percent": {"450 nm": 53, "550 nm": 53, "633 nm": 50, "650 nm": 49}, "permittivity_at_633_nm": {"ε1": 7.8, "ε2": 21}, "dip_in_reflectance": {"wavelength_nm": 660, "reflectance_percent": 49}, "interband_ε2": {"0.5 eV": 26, "0.75 eV": 31, "1 eV": 26, "1.25 eV": 30, "1.5 eV": 23, "2 eV": 22, "3 eV": 15, "5 eV": 7.8}, "colour_CIELAB": {"L*": 78, "a*": -1, "b*": 0, "C*": 1}, "sunlight_absorbed_by_an_opaque_piece_percent": 46, "daylight_through_a_10_nm_film_percent": 20, "width_of_hyperbolic_range_eV": 0.0, "absorption_of_a_small_sphere_in_water_um2_per_um3": {"400 to 700 nm": 13, "700 to 1350 nm": 4.8}, "mean_interband_ε2_from_800_to_2500_nm": 28}, "structure": {"cell": {"a": 10.245, "b": 4.536, "c": 7.265, "beta": 133.42}, "sites": [["Ca", "2a", 0, 0, 0], ["Ca", "2a", 0.1062, 0, 0.6102], ["Pt", "2a", 0.384, 0, 0.577], ["Ge", "2a", 0.3872, 0, 0.2139], ["Ge", "2a", 0.6972, 0, 1.0015], ["Ge", "2a", 0.7201, 0, 0.3981]], "relaxed_in": "r²SCAN", "starting_structure": "a calculated one from the Alexandria database"}, "ground_state": {"method": "r²SCAN", "program": "dft", "energy_above_hull_meV_per_atom": 97, "magnetic_order": "none"}, "notes_on_the_results": {"notes": ["The free electrons' plasma energy is 2.97 eV (3.6 along b, 3.0 at 58° from c and 2.1 at 14° from a). The plasmon is given for light polarised in the direction in which the crystal conducts best. That polarisation's ε₁ first rises through zero at 0.62 eV, but with an ε₂ of 52 that is too damped to count as a plasmon. The lowest zero that is sharp, or has little loss, is the plasmon at 14.71 eV.", "Up to 8 eV, the mean ε₂ of the transitions between bands has local peaks of 32 at 0.7 eV and 31 at 1.2 eV. For light polarised in the direction in which the crystal conducts best, the ε₂ of the transitions between bands is already over 1 at 0.3 eV, the lowest energy that is looked at, so no onset is given. A clear window, in which it stays under 1 just above the plasmon, is looked for only where the plasmon lies under 5 eV.", "At 633 nm, depending on the polarisation, the reflectance runs from 47 to 55%, a contrast of 8 points.", "The absorption of a small sphere of it in water has no strong, clear peak between 0.5 and 5 eV, but rises to 68 μm² per μm³ by 5 eV. The sphere's plasmon needs ε₁ near −3.5 and a small ε₂.", "From 2.19 eV to 3.28 eV, ε₁ is negative for one polarisation and positive for another, and that is the widest of several such stretches. But to count as hyperbolic it has to be larger in size than ε₂ in both, and no such range is 0.05 eV wide. Within that stretch it comes nearest at 2.57 eV, where ε is −4.9 + 19i at 18° from a and 4.9 + 20i at 62° from c.", "The remaining notes are on the crystal's structure and ground state.", "The crystal lies 97 meV per atom above another structure of this formula, one from OQMD in space group P6/mmm."]}, "run_times": {"this_property": ["r²SCAN single point with independent-particle optics (6 atoms, 500 k-points, 250-point k-mesh for the optics, 92 bands, k·p interpolation between the k-points): 2.4 min on 4 vCPUs (Intel Xeon)."]}}